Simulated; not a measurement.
{"formula": "K2AgBr4", "space_group": "P4/mmm", "property": "orbital make-up of the electronic states", "method": {"name": "r²SCAN+rVV10, with Löwdin's projections of the states", "program": "our DFT code", "known_error": "In our tests on 61 crystals, our DFT code and VASP agreed within 0.05 eV on a centre and 1 point on a share nine times in ten, but another choice of orbitals often changes a share by 10 to 60% of itself, and typically moves a centre by 0.1 eV, or by 0.3 for an early metal's d and 0.7 for a metal's p."}, "notes": ["Our DFT code projects the states on free atoms' orbitals, made orthogonal by Löwdin's method, and our own script averages over energy, so counts and shares are approximate.", "A shell's centre is the mean energy of the middle 80% of its filled states, over all its element's atoms, and its marks are the means around their 10% and 90% points. Its count includes its share of the bonds, so a formally empty shell has one too.", "Energies are from the valence-band top, and states are counted down to −12 eV, or −17 for K 3p and Br 4p. A shell may have gaps between its marks, so its centre is a mean and needn't be a level. Weight in a distant band can pull a mark far out, and the centre too.", "The shares of the highest filled and the lowest empty state are means over any states that are degenerate with them. Those within 0.3 eV can differ, since a flatter band nearby can outweigh that state.", "The rest of the states lies in shells that aren't named, such as most elements' outer s, or in no orbital, as between the atoms. Most metals' empty p shells aren't projected on, so their neighbours' counts and shares take in part of that weight.", "These states are calculated without spin–orbit coupling, which would split Br 4p.", "The remaining notes are on the crystal's structure and ground state.", "r²SCAN+rVV10 can choose the wrong magnetic order, or give one to a crystal that really has none."], "caution": "The crystal's structure or ground state is in some doubt; see the notes after the results.", "structure": {"cell": {"a": 7.431, "c": 4.167}, "sites": [["K", "2e", 0, 0.5, 0.5], ["Ag", "1a", 0, 0, 0], ["Br", "4j", 0.2458, 0.2458, 0]], "relaxed_in": "r²SCAN+rVV10", "starting_structure": "a calculated one, made by putting other elements into a structure from the Materials Project or the Crystallography Open Database and relaxing it with the learned potential PET-OMat"}, "values": {"filled_shells": {"K 3p": {"electrons_per_atom": 6.0, "centre_eV": -12.67, "lower_mark_eV": -12.7, "upper_mark_eV": -12.6}, "Ag 4d": {"electrons_per_atom": 9.6, "centre_eV": -3.87, "lower_mark_eV": -4.7, "upper_mark_eV": -2.1}, "Br 4p": {"electrons_per_atom": 5.6, "centre_eV": -2.02, "lower_mark_eV": -3.8, "upper_mark_eV": -1.1}}, "shares_within_0.3_eV_of_the_valence_band_top_percent": {"Br 4p": 75, "Ag 4d": 23, "the rest": 2}, "shares_within_0.3_eV_of_the_conduction_band_bottom_percent": {"Br 4p": 73, "Ag 4d": 25, "the rest": 1}, "shares_of_the_highest_filled_state_percent": {"Br 4p": 78, "Ag 4d": 21, "the rest": 1}, "shares_of_the_lowest_empty_state_percent": {"Br 4p": 71, "Ag 4d": 27, "the rest": 2}}, "ground_state": {"method": "r²SCAN+rVV10", "program": "our DFT code", "energy_above_hull_meV_per_atom": 33, "magnetic_order": "antiferromagnetic"}, "notes_on_the_results": {"notes": ["The highest energy at which K 3p holds most of the states is −12.54 eV, and the next band begins 7.45 eV above that.", "The remaining notes are on the crystal's structure and ground state.", "In r²SCAN+rVV10, a gap as narrow as this crystal's is often half the real one, or less."]}, "run_times": {"this_property": ["Our DFT code, r²SCAN+rVV10 single point with density of states (14 atoms, 5×5×5 k-mesh, 9×9×9 k-mesh for the density of states, spin-polarised): 24 s on 16 vCPUs (AMD EPYC)."]}}